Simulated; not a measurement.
{"formula": "C13H14N2O3", "space_group": "P-1", "property": "effective masses", "method": {"name": "r²SCAN+rVV10 without spin–orbit coupling or phonons, as the bare bands' conductivity masses, averaged over each edge's carriers at 300 K", "program": "The DFT code and BoltzTraP2 26.3.1"}, "notes": ["A carrier's mass is the harmonic mean over directions.", "The distance to the next band is the least at one k-point, among the states within 0.1 eV of the edge.", "A density-of-states mass gives the effective density of states at 300 K, and can lie under the conductivity mass where a band isn't parabolic.", "Values are capped at 50 mₑ. A heavier mass is only rough, and the interpolation's noise can make it far too light.", "Coordinates of k are in the reciprocal axes of the conventional cell.", "The remaining notes are on the crystal's structure and ground state.", "In a crystal of molecules, the gap in r²SCAN+rVV10 was typically 35 to 45% narrower than by G₀W₀ in our tests."], "structure": {"cell": {"a": 4.199, "b": 10.472, "c": 13.524, "alpha": 75.1, "beta": 88.41, "gamma": 86.87}, "sites": [["C", "2i", 0.0148, 0.2447, 0.3146], ["C", "2i", 0.0256, 0.7639, 0.0953], ["C", "2i", 0.0626, 0.2499, 0.8022], ["C", "2i", 0.0612, 0.6665, 0.5331], ["C", "2i", 0.073, 0.3271, 0.9555], ["C", "2i", 0.0897, 0.3383, 0.372], ["C", "2i", 0.253, 0.9473, 0.6875], ["C", "2i", 0.2551, 0.3498, 0.7514], ["C", "2i", 0.2608, 0.4289, 0.9034], ["C", "2i", 0.2743, 0.8888, 0.9451], ["C", "2i", 0.2946, 0.4397, 0.3329], ["C", "2i", 0.3583, 0.4397, 0.8027], ["C", "2i", 0.4227, 0.0551, 0.6131], ["H", "2i", 0.0252, 0.8181, 0.2378], ["H", "2i", 0.0093, 0.3188, 0.0349], ["H", "2i", 0.0315, 0.9842, 0.7168], ["H", "2i", 0.0528, 0.9017, 0.9024], ["H", "2i", 0.2709, 0.104, 0.5489], ["H", "2i", 0.3342, 0.5093, 0.3779], ["H", "2i", 0.3208, 0.3568, 0.6722], ["H", "2i", 0.3359, 0.5006, 0.9422], ["H", "2i", 0.4023, 0.8972, 0.7521], ["H", "2i", 0.4206, 0.8063, 0.9293], ["H", "2i", 0.3839, 0.3937, 0.2014], ["H", "2i", 0.4054, 0.9789, 0.9228], ["H", "2i", 0.3591, 0.9831, 0.4171], ["H", "2i", 0.4865, 0.1299, 0.6513], ["O", "2i", 0.1144, 0.2503, 0.227], ["O", "2i", 0.1741, 0.8497, 0.634], ["O", "2i", 0.2087, 0.8666, 0.0519], ["N", "2i", 0.1902, 0.6683, 0.4557], ["N", "2i", 0.4412, 0.458, 0.2428]], "relaxed_in": "r²SCAN+rVV10", "starting_structure": "a measured one from the Crystallography Open Database"}, "values": {"electron_mass_mₑ": 15, "electron_masses_by_direction_mₑ": {"at 3° from a": 6.4, "at 3° from c": 33, "at 3° from the normal to the ac plane": "over 50"}, "electron_density_of_states_mass_mₑ": 6.6, "effective_density_of_conduction_states_at_300_K_per_cm3": 4.3e+20, "conduction_bottom_at": "zone-boundary point k = (0.5, 0, 0.5)", "distance_to_the_next_conduction_band_eV": 0.05, "hole_mass_mₑ": 3.0, "hole_masses_by_direction_mₑ": {"along a": 1.0, "at 8° from [01−1]": 45, "at 8° from [011]": "over 50"}, "hole_density_of_states_mass_mₑ": 5.8, "effective_density_of_valence_states_at_300_K_per_cm3": 3.5e+20, "valence_top_at": "zone-boundary point k = (0.5, 0, 0.5)", "distance_to_the_next_valence_band_eV": 0.01}, "ground_state": {"method": "r²SCAN+rVV10", "program": "dft", "energy_above_hull_meV_per_atom": 220, "magnetic_order": "none"}, "notes_on_the_results": {"notes": ["Electrons, whose edge lies at the zone-boundary point k = (0.5, 0, 0.5): 6.38 mₑ at 3° from a, 33.1 at 3° from c and 56 at 3° from the normal to the ac plane, with a harmonic mean of 14.6. Their density-of-states mass, with all bands and valleys, is 6.65 mₑ. At the edge's own wavevector, the next band lies 0.10 eV higher. Among the states within 0.1 eV of the edge, that vertical distance falls to about 0.05 eV.", "Holes, whose edge lies at the zone-boundary point k = (0.5, 0, 0.5): 1.03 mₑ along a, 45.4 at 8° from [01−1] and 880 at 8° from [011], with a harmonic mean of 3.03. Their density-of-states mass, with all bands and valleys, is 5.82 mₑ. At the edge's own wavevector, the next band lies 0.04 eV lower. Among the states within 0.1 eV of the edge, that vertical distance falls to about 0.01 eV.", "The remaining notes are on the crystal's structure and ground state.", "Its volume ends 9% smaller than in the measured structure from which it began. The calculation leaves out thermal and zero-point expansion."], "on_the_method": {"known_error": "We have no test on crystals of molecules or on bands as narrow as its electrons' and holes', whose masses depend strongly on the functional, and whose real carriers often hop as small polarons."}}, "run_times": {"this_property": ["r²SCAN+rVV10 single point with band energies, 6 runs (64 atoms, 20 k-points): from 14 s (bands at 1 k-point) to 2.4 min (bands at 320 k-points) on 16 vCPUs (Intel Xeon), summing to 5.9 min.", "BoltzTraP2, band interpolation and Boltzmann transport (64 atoms, 4 bands, 454 irreducible k-points): 4 s on 4 vCPUs (AMD EPYC).", "Together these used 95 vCPU-minutes."]}}